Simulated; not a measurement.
{"conductor": "Pd2Al3 (D513)", "space_group": "P-3m1 (164)", "shape": "a free-standing wire along [2-1-10]", "atoms_in_the_bare_cut's_repeat": "Al12Pd8", "nominal_diameter_nm_at_r²SCAN's_lattice": 0.98, "series": ["The wires of Pd2Al3 (D513) along [2-1-10]"], "about": "The ballistic conductance counts the channels that are open along the current, with the atoms at rest. It's the most that this perfect periodic structure could pass, with ideal contacts, and isn't a resistivity: a real line conducts far less once it's longer than a mean free path, and roughness can scatter its surface's states most.", "method": "Plane-wave PAW DFT in VASP, in r²SCAN, PBEsol, RPBE and PBEsol+SOC, at 450 eV, with the datasets Al and Pd, about 11 Å of vacuum and no dipole correction. The structure is r²SCAN's, and in PBEsol and RPBE it's scaled evenly to that method's own bulk volume, without being relaxed again. PBEsol+SOC adds spin–orbit coupling to PBEsol's converged potential, without further self-consistency. The self-consistent run, which gives the work function, has a Gaussian smearing of 0.06 eV, and k-points that span 60 Å or more. In its fixed potential we took the bands and their slopes at 45 k-points in r²SCAN, on a mesh that is 3 times as fine near the Fermi level. Our own script then continued each level linearly across its cell of that mesh, found the chemical potential at 300 K, and averaged the number of open channels over the electrons' energies. The bulk's values are calculated likewise, along the same direction. The nominal diameter and cross-section are those of a cylinder that holds the conductor's atoms at the bulk's mean volume for an atom. The excess energy is at 0 K, over as much of the bulk crystal as its atoms make. 1 fΩ m² is 10⁻¹⁵ Ω m², and one quantum is 77.5 µS.", "structure_found_by": "Of the round cuts of about this diameter through the crystal, we took the one that breaks the fewest bonds for its girth and keeps near the formula, by a count of bonds and not by DFT. It keeps r²SCAN's bulk lattice along its axis, in the shortest repeat. PBEsol relaxed all its atoms, both as cut and from a shaken start with no symmetry. The shaken one ended no lower, to within 7 meV, so r²SCAN then relaxed the other. Longer repeats and other packings weren't searched, so it needn't be the lowest form, and a real wire might reconstruct or break up. r²SCAN's relaxation has 0.1 eV of smearing, and k-points that span 80 Å or more. With those it also tried a start with parallel moments and one with mixed signs. No moment of 0.1 μB stayed that lowers the cell by 3 meV, so the final runs start with no spin. r²SCAN was also searched again with its final run's settings, from parallel and mixed moments, and the lowest settled state is taken if it's over 3 meV lower, in that method alone and with no further relaxation.", "tests": "Our sums gave free electrons' exact conductance within 1% in one, two and three dimensions, but they can miscount at a node or a small gap, usually upwards, unless the mesh there is very fine. Several metals' bulk conductances are within about 1% of those that a second code, our DFT code, gave by another method, and CoSi's and CuAl2's within 3%. A finer mesh moved most tested bulks' by at most about 1%. In six wires, of Cu, Ru, Mo, NiAl, CoSi and NbAs, a cutoff of 600 eV, 5 Å more vacuum or denser k-points in the self-consistent run moved r²SCAN's conductance by at most 1.3%, its excess energy by 0.2% and its work function by 0.09 eV (2%). Two other settings matter more. ", "lab_check": "The conductance hasn't been checked against measurements. The work functions missed our check, on 24 clean faces of ten elements, in films of 1.5 nm or more, against Derry, Kern and Worth's recommended values (as arXiv:1902.07811 quotes them). On average r²SCAN's were 0.28 eV (5.9%) off, PBEsol's 0.20 eV (4.2%) and RPBE's 0.41 eV (8.7%), mostly too low, where our mark was 5%. Their changes between faces were 38 to 43% off, against a mark of 35%, though about 89% had the right sign.", "results": {"r²SCAN": {"ballistic_conductance_along": {"[2-1-10]": {"in_quanta_of_2e2_over_h": 8.33, "per_area_of_the_cross_section_per_fOhm_m2": 0.856, "the_bulk's_per_fOhm_m2": 0.538, "over_the_bulk's": 1.59, "quanta_with_the_chemical_potential_shifted_by_eV": {"-0.2": 8.44, "-0.1": 8.22, "+0.1": 8.37, "+0.2": 7.84}, "conductivity_over_the_bulk's_if_all_states_had_one_lifetime": 1.27}}, "density_of_states_at_the_chemical_potential_per_eV_and_atom_of_the_conductor": 0.322, "the_bulk's_density_of_states": 0.22, "work_function_eV": 4.26, "excess_energy_eV_per_atom": 0.746, "excess_energy_per_nominal_surface_J_m2": 1.84}, "PBEsol": {"lengths_scaled_by": 0.9976, "ballistic_conductance_along": {"[2-1-10]": {"in_quanta_of_2e2_over_h": 8.15, "per_area_of_the_cross_section_per_fOhm_m2": 0.842, "the_bulk's_per_fOhm_m2": 0.558, "over_the_bulk's": 1.51, "quanta_with_the_chemical_potential_shifted_by_eV": {"-0.2": 8.41, "-0.1": 8.33, "+0.1": 8.26, "+0.2": 7.74}, "conductivity_over_the_bulk's_if_all_states_had_one_lifetime": 1.23}}, "density_of_states_at_the_chemical_potential_per_eV_and_atom_of_the_conductor": 0.326, "the_bulk's_density_of_states": 0.239, "work_function_eV": 4.22, "excess_energy_eV_per_atom": 0.755, "excess_energy_per_nominal_surface_J_m2": 1.87}, "RPBE": {"lengths_scaled_by": 1.014, "ballistic_conductance_along": {"[2-1-10]": {"in_quanta_of_2e2_over_h": 7.76, "per_area_of_the_cross_section_per_fOhm_m2": 0.775, "the_bulk's_per_fOhm_m2": 0.546, "over_the_bulk's": 1.42, "quanta_with_the_chemical_potential_shifted_by_eV": {"-0.2": 7.8, "-0.1": 8.08, "+0.1": 8.07, "+0.2": 7.62}, "conductivity_over_the_bulk's_if_all_states_had_one_lifetime": 1.16}}, "density_of_states_at_the_chemical_potential_per_eV_and_atom_of_the_conductor": 0.329, "the_bulk's_density_of_states": 0.251, "work_function_eV": 4.11, "excess_energy_eV_per_atom": 0.617, "excess_energy_per_nominal_surface_J_m2": 1.48}, "PBEsol+SOC": {"lengths_scaled_by": 0.9976, "ballistic_conductance_along": {"[2-1-10]": {"in_quanta_of_2e2_over_h": 7.9, "per_area_of_the_cross_section_per_fOhm_m2": 0.816, "the_bulk's_per_fOhm_m2": 0.555, "over_the_bulk's": 1.47, "quanta_with_the_chemical_potential_shifted_by_eV": {"-0.2": 8.19, "-0.1": 8.15, "+0.1": 7.69, "+0.2": 7.29}, "conductivity_over_the_bulk's_if_all_states_had_one_lifetime": 1.2}}, "density_of_states_at_the_chemical_potential_per_eV_and_atom_of_the_conductor": 0.332, "the_bulk's_density_of_states": 0.239}}, "agreement_on_the_conductance_per_area": {"[2-1-10]": {"range_across_methods_as_percent_of_their_mean": 10, "it_is": "above the bulk's in every method"}}, "inside_the_wire": {"about": "In r²SCAN. The shares of the conductance along [2-1-10] weigh each state by its projections on the atoms' spheres, which favour d orbitals.", "a_bond_joins_atoms_of_the_ideal_cut_within_A": 3.08, "percent_of_the_bulk's_bonds_lost": 27, "mean_change_in_a_bond's_length_percent": -1.1, "widest_distance_across_between_nuclei_A": 9.3, "percent_of_atoms_that_lost_a_bond": 80, "percent_of_the_conductance_on_those": 79}, "structure_in_r²SCAN": {"repeat_A": [[4.2184, 0.0, 0.0]], "currents'_directions": {"[2-1-10]": [1.0, 0.0, 0.0]}, "atoms_A": [["Al", 2.109, 6.137, 7.869], ["Al", 2.109, 3.913, 9.538], ["Pd", 2.109, 6.262, 10.341], ["Pd", 2.109, 3.788, 7.067], ["Al", 0.0, 7.314, 9.378], ["Al", 0.0, 2.736, 8.029], ["Al", 0.0, 5.016, 11.601], ["Al", 0.0, 5.034, 5.806], ["Pd", 0.0, 7.382, 6.905], ["Pd", 0.0, 2.668, 10.501], ["Pd", 2.109, 3.86, 12.095], ["Pd", 2.109, 6.19, 5.312], ["Pd", 0.0, 7.537, 11.855], ["Pd", 0.0, 2.513, 5.552], ["Al", 2.109, 8.657, 11.629], ["Al", 2.109, 8.505, 6.431], ["Al", 2.109, 1.545, 10.976], ["Al", 2.109, 1.393, 5.778], ["Al", 2.109, 6.269, 12.956], ["Al", 2.109, 3.781, 4.452]]}, "run_times": ["r²SCAN relaxation of a bulk crystal, in VASP, 2 runs (5 atoms): 88 to 93 s each on 16 vCPUs (AMD EPYC, Intel Xeon).", "r²SCAN bands of a bulk crystal, in VASP (5 atoms): 320 s on 32 vCPUs (AMD EPYC).", "PBEsol relaxation of a bulk crystal, in VASP, 2 runs (5 atoms): 19 to 89 s each on 16 vCPUs (AMD EPYC).", "PBEsol bands of a bulk crystal, in VASP (5 atoms): 315 s on 32 vCPUs (Intel Xeon).", "RPBE relaxation of a bulk crystal, in VASP, 2 runs (5 atoms): 21 to 83 s each on 16 vCPUs (AMD EPYC).", "RPBE bands of a bulk crystal, in VASP (5 atoms): 164 s on 32 vCPUs (AMD EPYC).", "PBEsol bands with spin–orbit coupling of a bulk crystal, in VASP (5 atoms): 662 s on 32 vCPUs (AMD EPYC).", "PBEsol relaxation of a wire, in VASP, 2 runs (20 atoms): 173 to 289 s each on 32 vCPUs (AMD EPYC, Intel Xeon).", "r²SCAN relaxation of a wire, in VASP (20 atoms): 544 s on 32 vCPUs (AMD EPYC).", "r²SCAN single point of a wire, in VASP, 4 runs (20 atoms): 212 to 1,082 s each on 32 vCPUs (AMD EPYC, Intel Xeon).", "r²SCAN bands of a wire, in VASP (20 atoms): 798 s on 32 vCPUs (Intel Xeon).", "r²SCAN single point of a bulk crystal, in VASP (5 atoms): 387 s on 16 vCPUs (AMD EPYC).", "PBEsol bands of a wire, in VASP (20 atoms): 315 s on 32 vCPUs (AMD EPYC).", "PBEsol single point of a bulk crystal, in VASP (5 atoms): 219 s on 16 vCPUs (AMD EPYC).", "RPBE bands of a wire, in VASP (20 atoms): 398 s on 32 vCPUs (Intel Xeon).", "RPBE single point of a bulk crystal, in VASP (5 atoms): 138 s on 16 vCPUs (Intel Xeon).", "PBEsol bands with spin–orbit coupling of a wire, in VASP (20 atoms): 1,219 s on 32 vCPUs (Intel Xeon)."]}